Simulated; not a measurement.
{"formula": "ZrN", "space_group": "Fm-3m", "property": "core-level binding energy in X-ray photoemission", "of": {"line": "Zr 3d5/2"}, "method": {"name": "HSE06 without the valence electrons' spin–orbit coupling, with a core electron lifted to the Fermi level on one atom in a supercell of 32 atoms, and the valence electrons relaxed (ΔSCF)", "program": "dft", "known_error": "In our tests without moments, this calculation in HSE06 put 15 measured lines of elements past Ti too low by 0.4 to 2.8 eV, so only differences between one element's crystals should be set against measurements."}, "notes": ["The energies are the calculation's own, with no measured line to set their scale. In the supercell, the DFT code's search for a lower state of the electrons was off. Satellites, vibrations and surfaces are left out.", "The remaining notes are on the crystal's structure and ground state.", "A real form can lie above another if it is made at high pressure or temperature. DFT can also misrank two forms, as r²SCAN puts rutile above anatase, and hcp Co above bcc."], "structure": {"cell": {"a": 4.586}, "sites": [["Zr", "4a", 0, 0, 0], ["N", "4b", 0.5, 0.5, 0.5]], "relaxed_in": "r²SCAN", "starting_structure": "a measured one from the Crystallography Open Database"}, "values": {"binding_energy_from_the_fermi_level_eV": 178.88, "counted_from": "the Fermi level"}, "ground_state": {"method": "r²SCAN", "program": "dft", "energy_above_hull_meV_per_atom": 16, "magnetic_order": "none"}, "notes_on_the_results": {"notes": ["The same calculation in plain r²SCAN gives 180.24 eV. Part of that difference is the core's own, and alike in all of the element's crystals.", "The energies include +0.07 eV, by which a finer search of the k-points moves their zero in the ground state's own functional.", "The remaining notes are on the crystal's structure and ground state.", "The crystal lies 16 meV per atom above another structure of this formula, one from our own calculations in space group P6_3/mmc."]}, "run_times": {"this_property": ["HSE06 single point (2 atoms, 1,024 k-points): 13 s on 16 vCPUs (AMD EPYC).", "HSE06 ΔSCF core-level binding energy from a ground state and a spin-polarised core-hole run (32 atoms, 4×4×4 k-mesh): 5.2 min on 16 vCPUs (AMD EPYC).", "r²SCAN single point (2 atoms, 1,024 k-points): 4 s on 4 vCPUs (Intel Xeon).", "r²SCAN ΔSCF core-level binding energy from a ground state and a spin-polarised core-hole run (32 atoms, 4×4×4 k-mesh): 15 s on 16 vCPUs (AMD EPYC).", "Together these used 90 vCPU-minutes."]}}